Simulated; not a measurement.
{"formula": "Pu2Br3F2", "space_group": "C2/m", "property": "effective masses", "method": {"name": "r²SCAN+rVV10 without spin–orbit coupling or phonons, as the bare bands' conductivity masses, averaged over each edge's carriers at 300 K", "program": "The DFT code and BoltzTraP2 26.3.1"}, "notes": ["A carrier's mass is the harmonic mean over directions.", "The distance to the next band is the least at one k-point, among the states within 0.1 eV of the edge.", "The masses are averaged over magnetic domains.", "A density-of-states mass is that of one band with both spins which would hold as many carriers.", "The moments are held in their order, which a real crystal may have lost at 300 K. Another order, even of nearly the same energy, can halve or double a heavy mass.", "Values are capped at 50 mₑ. A heavier mass is only rough, and the interpolation's noise can make it far too light.", "In reality an actinide's 5f bands are much changed by spin–orbit coupling and by correlation, which are left out, so the figures for any edge that is made of them are only a rough guide.", "Coordinates of k are in the reciprocal axes of the conventional cell.", "The remaining notes are on the crystal's structure and ground state.", "A partly filled 5f shell has several states in r²SCAN, and a calculation can end in one that is up to 0.1 eV per atom above the lowest, with another gap and another ranking of the magnetic orders.", "r²SCAN puts the filled 5f levels of plutonium too high and the empty ones too low, so the real gap may be much wider than r²SCAN's, as it was by 1.5 to 2 eV in our tests of three dioxides.", "The ground state's two gaps alone don't show whether spin–orbit coupling has inverted the bands.", "r²SCAN+rVV10 can choose the wrong magnetic order, or give one to a crystal that really has none."], "caution": "Some of these results are doubtful; see the notes after them.", "values": {"electron_mass_mₑ": 14, "electron_masses_by_direction_mₑ": {"at 24° from [101]": 6.0, "along b": 24, "at 14° from [10−1]": "over 50"}, "electron_density_of_states_mass_mₑ": 9.4, "effective_density_of_conduction_states_at_300_K_per_cm3": 7.2e+20, "conduction_bottom_at": "zone-boundary point k = (1, 0, 0)", "distance_to_the_next_conduction_band_of_its_spin_eV": 0.16, "distance_to_the_conduction_bottom_of_the_other_spin_eV": 1.49, "hole_mass_mₑ": 37, "hole_masses_by_direction_mₑ": {"at 19° from [101]": 16, "along b": "over 50", "at 19° from [10−1]": "over 50"}, "hole_density_of_states_mass_mₑ": 17, "effective_density_of_valence_states_at_300_K_per_cm3": 1.7e+21, "valence_top_at": "zone-boundary point k = (0.5, 0.5, −0.5)", "distance_to_the_next_valence_band_of_its_spin_eV": 0.26, "distance_to_the_valence_top_of_the_other_spin_eV": "over 3"}, "structure": {"cell": {"a": 13.436, "b": 4.061, "c": 6.584, "beta": 98.17}, "sites": [["Pu", "4i", 0.3286, 0, 0.7989], ["Br", "2a", 0, 0, 0], ["Br", "4i", 0.1326, 0, 0.5261], ["F", "4i", 0.2479, 0, 0.1133]], "relaxed_in": "r²SCAN+rVV10", "starting_structure": "a calculated one from the Alexandria database"}, "ground_state": {"method": "r²SCAN+rVV10", "program": "dft", "energy_above_hull_meV_per_atom": 32, "magnetic_order": "ferromagnetic", "kind_of_order_is_decided_in_this_method": false}, "notes_on_the_results": {"notes": ["Electrons, whose edge lies at the zone-boundary point k = (1, 0, 0): 6.04 mₑ at 24° from [101], 24.2 along b and 86 at 14° from [10−1], with a harmonic mean of 13.7. Their density-of-states mass, that of one band with both spins which would hold as many carriers as all their valleys do, is 9.37 mₑ. At the edge's own wavevector, the next band of its spin lies 0.33 eV higher. Among the states within 0.1 eV of the edge, that vertical distance falls to about 0.16 eV. The other spin's edge lies about 1.49 eV higher.", "The valence band comes within 0.02 eV of its top at the zone-boundary point k = (1, 0, 0) too.", "Holes, whose edge lies at the zone-boundary point k = (0.5, 0.5, −0.5): 16.2 mₑ at 19° from [101], 96 along b and 99 at 19° from [10−1], with a harmonic mean of 36.5. Their band comes within 0.02 eV of that edge at the zone-boundary point k = (1, 0, 0), where the gap counts as direct. Their density-of-states mass, that of one band with both spins which would hold as many carriers as all their valleys do, is 16.8 mₑ. At the edge's own wavevector, the next band of its spin lies 0.31 eV lower. Among the states within 0.1 eV of the edge, that vertical distance falls to about 0.26 eV. The other spin's edge lies about 3.41 eV lower.", "The gap of these bands, 0.14 eV, is well under HSE06's, 0.36, so their edges may be other states than the real ones, or have other shapes.", "The remaining notes are on the crystal's structure and ground state.", "The ground state's moments on plutonium are the spins alone, without the orbital moments that spin–orbit coupling brings. The real moments on plutonium, and their order, may be quite different, or they may vanish.", "The magnetic order is undecided, since an order that lay near or below parallel spins in rougher runs has no final run on this structure.", "A distortion to a lower symmetry strains the crystal by up to 0.8% and shifts atoms by up to 0.06 Å, which is averaged out in the structure that is given."], "on_the_method": {"known_error": "We have no test on magnets or on bands as narrow as its electrons' and holes', whose masses depend strongly on the functional, and whose real carriers often hop as small polarons."}}, "run_times": {"this_property": ["r²SCAN+rVV10 single point with band energies, 4 runs (7 atoms, 240 k-points, spin-polarised): from 1.7 min (bands at 320 k-points) to 2.8 min (bands at 152 k-points) on 16 vCPUs (Intel Xeon), summing to 8.4 min.", "BoltzTraP2, band interpolation and Boltzmann transport (7 atoms, 8 bands, 410 irreducible k-points): 6 s on 4 vCPUs (AMD EPYC).", "Together these used 2.3 vCPU-hours."]}}